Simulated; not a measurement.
{"formula": "SiS2", "space_group": "P-3m1", "property": "large polarons", "method": {"name": "r²SCAN+rVV10, by Fröhlich's model and Feynman's solution of it, from the band masses, the Born charges and the vibrations at Γ, with the response to a field in r²SCAN", "program": "dft", "known_error": "In our tests on six simple semiconductors and halides, the electrons' coupling lay within 20% of the value that follows from measurements in five (listed by Devreese, arXiv:cond-mat/0004497) and was half of it in CuCl (whose measured phonon we took from memory), and holes, edges of d or f bands and compounds of Pb, Bi or Po weren't tested."}, "notes": ["Masses are in electron masses, at the polar phonons' energy from each band edge, and α is the Fröhlich coupling. The model leaves out short-range forces, which can trap a carrier whatever its α.", "Here k is in the reciprocal vectors of the cell that is given.", "The remaining notes are on the crystal's structure and ground state.", "The gap in r²SCAN+rVV10 is typically 20 to 30% too narrow, by our tests."], "caution": "The crystal's structure or ground state is in some doubt; see the notes after the results.", "structure": {"cell": {"a": 3.281, "c": 5.894}, "sites": [["Si", "1a", 0, 0, 0], ["S", "2d", "1/3", "2/3", 0.2229]], "relaxed_in": "r²SCAN+rVV10", "starting_structure": "a calculated one from the Open Quantum Materials Database"}, "values": {"electron_frohlich_coupling": 0.661, "electron_polaron_binding_meV": 39, "electron_polaron_mass_m_e": 0.47, "hole_frohlich_coupling": 0.757, "hole_polaron_binding_meV": 44, "hole_polaron_mass_m_e": 0.63, "mean_longitudinal_polar_phonon_meV": 58}, "ground_state": {"method": "r²SCAN+rVV10", "program": "dft", "energy_above_hull_meV_per_atom": 98, "magnetic_order": "none"}, "notes_on_the_results": {"notes": ["ε∞ is 6.22 and ε₀ is 10.7, and 1/ε∞ − 1/ε₀, as a mean over directions, is 0.0620. The longitudinal polar modes that screen most lie at about 56 meV.", "Electrons, at a point near k = (0, 0.49, 0.18): the conductivity mass is 0.39, and α uses ⟨√m⟩² = 0.54. Summed over the polar modes, α is 0.66, and with a mean phonon of 58 meV the length √(ħ/2mω) is 11.1 Å. The polaron is bound by 38.6 meV, and its mass is 0.47. With the band's anisotropy, the coupling is taken to add to the polaron's mass as α = 0.98 would in a round band. By direction and band, the masses run from about 0.17 to 2.8 or more, so one mass stands for them only roughly.", "Holes, at a point near k = (0.15, 0, 0.07): the conductivity mass is 0.52, and α uses ⟨√m⟩² = 0.69. Summed over the polar modes, α is 0.76, and with a mean phonon of 58 meV the length √(ħ/2mω) is 9.8 Å. The polaron is bound by 44.2 meV, and its mass is 0.63. With the band's anisotropy, the coupling is taken to add to the polaron's mass as α = 1.16 would in a round band. By direction and band, the masses run from about 0.20 to 2.0 or more, so one mass stands for them only roughly. At 0.28 Å⁻¹ from this edge the band is still within 0.05 eV of it, where even the heaviest fitted mass would put it 0.15 eV away. So these carriers are heavier along that way than the model takes them to be, and their values are rough. Another valley at a point near k = (0.12, 0.12, 0), 0.09 eV further from the gap, is left out.", "The remaining notes are on the crystal's structure and ground state.", "The crystal lies 98 meV per atom above another structure of this formula, one from the Materials Project in space group P2_1/c.", "Another structure of this formula, a measured one (COD 1010272) in space group Ibam, whose strongest bonds, judged by their lengths, form chains, lies 91 meV per atom below the crystal."]}, "run_times": {"this_property": ["r²SCAN+rVV10 finite-difference Γ-point phonons with their ground state (3 atoms, 320 k-points): 13 s on 4 vCPUs (AMD EPYC).", "r²SCAN DFPT permittivity and Born charges with their ground state (3 atoms, 320 k-points, further k-points of its own for the field's response): 7 s on 4 vCPUs (Intel Xeon 6975P-C).", "r²SCAN+rVV10 single point with band energies, 7 runs (3 atoms, 196 k-points): from 4 s (bands at 1 k-point) to 6 s (bands at 197 k-points) on 4 vCPUs (AMD EPYC), summing to 34 s.", "Together these used 3.6 vCPU-minutes."]}}